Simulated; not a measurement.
{"formula": "LiIn2CrF6", "space_group": "Fm-3m", "property": "magnetocrystalline anisotropy and orbital moments", "method": {"name": "r²SCAN with spin–orbit coupling, by second variation with a local stand-in for r²SCAN's exchange–correlation kernel in the spins' response", "program": "dft", "known_error": "We haven't tested its orbital moments against measurements."}, "notes": ["These values belong to the calculated collinear order, which may well not be the real one, and another order would have others.", "The crystal and its order are cubic, so to second order in the coupling no direction is favoured. The fourth-order constant that is left isn't calculated.", "Orbital moments are means over a site's atoms, within atomic spheres, in second variation, and positive where parallel to the atom's spin.", "The finest k-mesh has 64 points, with 85 empty bands and a smearing of 0.05 eV.", "The remaining notes are on the crystal's structure and ground state.", "In our tests on five chlorides and bromides, the gap in r²SCAN with a U was up to 1.5 eV too narrow. We have tested no fluoride, whose gap may be several eV too narrow.", "r²SCAN+U can choose the wrong magnetic order, or give one to a crystal that really has none."], "caution": "The crystal's structure or ground state is in some doubt; see the notes after the results.", "structure": {"cell": {"a": 8.195}, "sites": [["Li", "4a", 0, 0, 0], ["In", "8c", 0.25, 0.25, 0.25], ["Cr", "4b", 0.5, 0.5, 0.5], ["F", "24e", 0.2641, 0, 0]], "relaxed_in": "r²SCAN+U (U = 1 eV on Cr)", "starting_structure": "a calculated one from the Alexandria database"}, "values": {"anisotropy_constant_MJ_per_m3": null, "spin_magnetisation_T": 0.25, "orbital_moments_μB": {"spins along a": {"Cr": -0.026}}}, "ground_state": {"method": "r²SCAN+U", "program": "dft", "energy_above_hull_meV_per_atom": 61, "magnetic_order": "ferromagnetic", "kind_of_order_is_decided_in_this_method": false}, "notes_on_the_results": {"notes": ["Spin–orbit coupling is added to the collinear state by second variation. In r²SCAN the spin moments within atomic spheres are Cr 2.41 μB. This calculation leaves out the U, so its moments and gap differ from the ground state's. Without spin–orbit coupling, and on a rough k-mesh, the gap is about 2.2 eV.", "The remaining notes are on the crystal's structure and ground state.", "The magnetic order is undecided, since the lowest states are too close to rank with confidence.", "The gap depends on the order: in r²SCAN+U and on the same k-points, another state, with opposed spins and no net moment, has a gap that is 0.15 eV wider."]}, "run_times": {"this_property": ["r²SCAN single point with force-theorem magnetic anisotropy (10 atoms, 4×4×4 k-mesh, spin-polarised): 28 s on 4 vCPUs (Intel Xeon)."]}}